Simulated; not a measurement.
{"formula": "Ba2MgAu3Ga4", "space_group": "P-4m2", "property": "electric field gradients and quadrupole couplings", "method": {"name": "r²SCAN", "program": "dft", "known_error": "These runs use's own PAW data, which differ from the ground state's."}, "notes": ["The gradients are for atoms at rest. Vzz is the tensor's principal value of largest size. A coupling is the size of eQVzz/h, for the isotope's tabulated quadrupole moment Q (Stone, IAEA, INDC(NDS)-0833, 2021). A site's number counts its element's sites in the structure's order.", "Spin–orbit coupling is left out, which can move the gradients at and beside Au. In our tests it moved some heavy elements' by next to nothing, and Bi's in Bi₂Se₃ by over half."], "caution": "Some of these results are doubtful; see the notes after them.", "values": {"sites": {"Ba": {"Vzz_1e21_V_per_m2": 4.91, "asymmetry": 0.02, "isotope": "137Ba", "quadrupole_coupling_size_MHz": 28.0, "highest_NQR_line_MHz": 14.0}, "Mg": {"Vzz_1e21_V_per_m2": -0.42, "asymmetry": 0.0, "isotope": "25Mg", "quadrupole_coupling_size_MHz": 2.04, "highest_NQR_line_MHz": 0.612}, "Au1": {"Vzz_1e21_V_per_m2": 8.0, "asymmetry": 0.0, "Vzz_axis": "along c", "isotope": "197Au", "quadrupole_coupling_size_MHz": 106, "highest_NQR_line_MHz": 52.9}, "Au2": {"Vzz_1e21_V_per_m2": 2.03, "asymmetry": 0.23, "Vzz_axis": "at right angles to c", "isotope": "197Au", "quadrupole_coupling_size_MHz": 26.9, "highest_NQR_line_MHz": 13.5}, "Ga1": {"Vzz_1e21_V_per_m2": -1.95, "asymmetry": 0.0, "isotope": "69Ga", "quadrupole_coupling_size_MHz": 8.06, "highest_NQR_line_MHz": 4.03}, "Ga2": {"Vzz_1e21_V_per_m2": -2.26, "asymmetry": 0.0, "isotope": "69Ga", "quadrupole_coupling_size_MHz": 9.34, "highest_NQR_line_MHz": 4.67}, "Ga3": {"Vzz_1e21_V_per_m2": -2.88, "asymmetry": 0.59, "isotope": "69Ga", "quadrupole_coupling_size_MHz": 11.9, "highest_NQR_line_MHz": 6.29}}}, "structure": {"cell": {"a": 4.602, "c": 10.991}, "sites": [["Ba", "2g", 0, 0.5, 0.2568], ["Mg", "1a", 0, 0, 0], ["Au", "1b", 0.5, 0.5, 0], ["Au", "2g", 0, 0.5, 0.6213], ["Ga", "1c", 0.5, 0.5, 0.5], ["Ga", "1d", 0, 0, 0.5], ["Ga", "2g", 0, 0.5, 0.8642]], "relaxed_in": "r²SCAN", "starting_structure": "a calculated one from the Alexandria database"}, "ground_state": {"method": "r²SCAN", "program": "dft", "energy_above_hull_meV_per_atom": 80, "magnetic_order": "none"}, "notes_on_the_results": {"notes": ["By Löwdin's projections in the DFT code, Au1's d orbitals hold 9.63 electrons, and dxy + dx²−y² − (dxz + dyz)/2 − dz² is +0.01, with z along the axis of Vzz; Au2's d orbitals hold 9.56 electrons, and dxy + dx²−y² − (dxz + dyz)/2 − dz² is +0.01, with z along the axis of Vzz. These counts move charge from anions to cations, so they compare only between sites with like neighbours, and to about 0.03 electron. A positive imbalance makes Vzz more positive, but uneven p orbitals, which aren't counted, often outweigh it.", "The gradient at Au1 and Au2 is less sure than the known error says. Those of linear gold(I) were 11 to 38% too small, and those of square-planar gold(III) up to 1.9 mm/s off, most of all where the measured one is near zero.", "At Ba, Mg, Ga1, Ga2 and Ga3, a coarser mesh of k-points may change the gradient by up to a quarter, or by 0.04 × 10²¹ V/m² where it is small."]}, "run_times": {"this_property": ["r²SCAN single point with electric field gradients (10 atoms, 1,620 k-points): 82 s on 4 vCPUs (Intel Xeon).", "r²SCAN single point with electric field gradients on a coarser k-mesh as a check (10 atoms, 784 k-points): 67 s on 4 vCPUs (Intel Xeon).", "r²SCAN single point (10 atoms, 384 k-points): 45 s on 4 vCPUs (AMD EPYC).", "Together these used 13 vCPU-minutes."]}}